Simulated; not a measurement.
{"formula": "AgOF", "space_group": "P-1", "property": "phonon spectrum", "method": {"name": "harmonic phonons by finite displacements in r²SCAN", "program": "The DFT code for the forces and phonopy 4.13 for the interpolation, with our own scripts for the force constants and sums", "known_error": "In our tests of r²SCAN on magnetic insulators, mostly with a U, the highest optical frequency at Γ, without any longitudinal shift, was typically 1% from the measured one and at worst 35% (17 crystals), and the entropy, which lacks the spins' part, up to 22% too low (4)."}, "notes": ["The force constants are from frozen waves at 20 distinct wavevectors, on a superlattice that is at least 12 Å across. One further wave was calculated apart, and the interpolation doesn't use it.", "The LO–TO splitting is from Born charges and ε∞ found by perturbation theory with PBEsol, on the crystal as relaxed in PBEsol, so the longitudinal modes and the highest frequency are less sure than the rest.", "The sums over the modes are given whether or not the crystal survives to each temperature, and leave out anharmonicity, thermal expansion and the spins' part.", "An instability between the calculated wavevectors could be missed, as could a weak one to a uniform strain.", "The Debye temperature is that of a Debye spectrum with the same mean frequency, and can lie far from the usual one, which rests on the sound waves.", "Wavevectors q are in the reciprocal axes of the conventional cell.", "The remaining notes are on the crystal's structure and ground state.", "Where the moments lie on non-metals, the gap in r²SCAN can be far narrower than a hybrid functional's.", "r²SCAN can choose the wrong magnetic order, or give one to a crystal that really has none."], "caution": "Some of these results are doubtful; see the notes after them.", "values": {"has_imaginary_modes": null, "highest_frequency_cm-1": 1412, "optical_frequencies_at_gamma_cm-1": [31, 33, 42, 75, 77, 150, 155, 180, 187, 196, 223, 254, 264, 295, 1410], "frequencies_at_zone_boundary_cm-1": {"q = (0, 0, 1/2)": [10, 12, 22, 31, 41, 55, 74, 81, 138, 150, 184, 196, 236, 252, 264, 267, 291, 1412], "q = (1/2, 1/2, 1/2)": [20, 31, 37, 49, 68, 71, 93, 100, 125, 134, 179, 213, 227, 241, 271, 277, 289, 1375], "q = (1/2, 1/2, 0)": [25, 30, 43, 48, 67, 72, 91, 100, 121, 138, 173, 209, 234, 240, 264, 282, 291, 1374], "q = (0, 1/2, 0)": [31, 46, 52, 73, 74, 97, 100, 112, 112, 126, 133, 156, 171, 210, 276, 288, 302, 1386], "q = (0, 1/2, 1/2)": [34, 42, 52, 72, 74, 97, 102, 112, 117, 122, 128, 151, 179, 212, 277, 287, 300, 1388], "q = (1/2, 0, 0)": [38, 47, 67, 84, 87, 102, 118, 120, 125, 135, 140, 144, 162, 210, 248, 276, 290, 1379], "q = (1/2, 0, 1/2)": [38, 54, 66, 84, 85, 99, 113, 119, 130, 130, 139, 141, 174, 208, 258, 267, 289, 1380]}, "dispersion_cm-1": {"(ζ, 0, 0)": {"ζ = 0": [0, 0, 0, 31, 37, 42, 75, 77, 150, 155, 187, 196, 208, 232, 264, 272, 295, 1410], "ζ = 1/8*": [9, 16, 40, 44, 47, 55, 74, 78, 145, 154, 181, 198, 213, 229, 255, 275, 295, 1405], "ζ = 1/4": [20, 35, 49, 61, 65, 80, 84, 91, 139, 150, 172, 196, 199, 216, 245, 282, 293, 1394], "ζ = 3/8*": [31, 53, 59, 68, 72, 95, 107, 112, 134, 145, 156, 165, 169, 209, 247, 281, 291, 1383], "ζ = 1/2": [38, 47, 67, 84, 87, 102, 118, 120, 125, 135, 140, 144, 162, 210, 248, 276, 290, 1379]}, "(0, ζ, 0)": {"ζ = 0": [0, 0, 0, 31, 34, 42, 75, 78, 150, 157, 183, 187, 196, 226, 264, 282, 295, 1410], "ζ = 1/8*": [11, 15, 32, 37, 44, 65, 74, 81, 145, 157, 175, 186, 189, 221, 267, 294, 295, 1406], "ζ = 1/4": [21, 31, 38, 43, 65, 82, 93, 100, 135, 153, 155, 167, 181, 214, 273, 292, 311, 1398], "ζ = 3/8*": [28, 42, 50, 55, 65, 96, 113, 118, 125, 127, 135, 151, 175, 211, 275, 289, 309, 1389], "ζ = 1/2": [31, 46, 52, 73, 74, 97, 100, 112, 112, 126, 133, 156, 171, 210, 276, 288, 302, 1386]}, "(0, 0, ζ)": {"ζ = 0": [0, 0, 0, 31, 34, 42, 75, 77, 150, 179, 187, 196, 202, 253, 264, 280, 295, 1410], "ζ = 1/8*": [2, 2, 16, 29, 36, 41, 75, 78, 150, 171, 185, 196, 211, 253, 264, 278, 295, 1410], "ζ = 1/4*": [5, 6, 26, 30, 38, 40, 76, 79, 150, 155, 184, 196, 224, 253, 264, 274, 293, 1411], "ζ = 3/8*": [8, 10, 24, 33, 40, 48, 76, 81, 143, 150, 184, 196, 233, 253, 264, 269, 292, 1411], "ζ = 1/2": [10, 12, 22, 31, 41, 55, 74, 81, 138, 150, 184, 196, 236, 252, 264, 267, 291, 1412]}}, "density_of_states": {"bin_width_cm-1": 100, "percent_of_modes": [38, 29, 26, 1, 0, 0, 0, 0, 0, 0, 0, 0, 0, 5, 1]}, "mean_frequency_cm-1": 211, "mean_frequency_by_element_cm-1": {"Ag": 86, "O": 354, "F": 192}, "debye_temperature_of_the_mean_frequency_K": 404, "widest_gap_cm-1": 1061, "branch_groups": [{"branches": 17, "range_cm-1": [0, 313], "kinetic_energy_percent": {"Ag": 35, "F": 35, "O": 29}}, {"branches": 1, "range_cm-1": [1374, 1412], "kinetic_energy_percent": {"O": 100}}], "zero_point_energy_meV_per_atom": 39.2, "vibrational_free_energy_meV_per_atom": {"50 K": 38, "100 K": 31, "200 K": 7, "298 K": -28, "600 K": -176, "1000 K": -431}, "vibrational_entropy_J_per_K_mol_atoms": {"50 K": 7.3, "100 K": 16.5, "200 K": 29.7, "298 K": 38.5, "600 K": 54.7, "1000 K": 67.0}, "isochoric_heat_capacity_J_per_K_mol_atoms": {"50 K": 9.9, "100 K": 16.5, "200 K": 21.1, "298 K": 22.5, "600 K": 23.8, "1000 K": 24.5}, "isochoric_specific_heat_at_298_K_J_per_g_K": 0.472, "mean_on_site_force_constant_N_per_m": {"Ag": 71, "O": 325, "F": 47}, "rms_displacement_along_one_axis_at_298_K_Å": null, "rms_displacement_along_one_axis_at_0_K_Å": null, "rms_displacement_by_axis_at_298_K_Å": null}, "structure": {"cell": {"a": 3.231, "b": 3.597, "c": 7.81, "alpha": 96.24, "beta": 95.24, "gamma": 88.15}, "sites": [["Ag", "2i", 0.1942, 0.21, 0.3349], ["O", "2i", -0.0603, 0.1385, 0.0457], ["F", "2i", 0.3087, 0.2876, 0.6453]], "relaxed_in": "r²SCAN", "starting_structure": "a calculated one from the Alexandria database"}, "ground_state": {"method": "r²SCAN", "program": "dft", "energy_above_hull_meV_per_atom": 48, "magnetic_order": "antiferromagnetic"}, "notes_on_the_results": {"notes": ["No mode is imaginary at the wavevectors that were calculated. Between them the interpolation dips to 11i cm⁻¹ in a few modes, which is probably its own error. Calculated directly at q = (1/8, 1/8, 1/4), where it gave 8i, the lowest mode is 15 cm⁻¹. At its other dips, calculated directly, the lowest mode is 10 cm⁻¹ at q = (1/8, 1/8, −1/8).", "The optical frequencies at Γ are without the shift of the longitudinal modes, which takes none above the highest.", "The zone's boundary is listed only where a wave doubles the cell. The softest mode there has 86% of its kinetic energy on Ag and 14% on F, and moves the atoms mostly along a.", "The displacements are unsettled and may be far off, and the sums at 50 to 200 K are less sure than the rest, since they rest on the longest waves, which the interpolation makes too soft.", "A mode at Γ or on the zone's boundary is too soft, beside the calculation's noise, to be sure of its frequency or that it's real.", "The forces are those of its calculated antiferromagnetic order at 0 K.", "The dispersion's lines are in the reciprocal axes of the conventional cell, and run from Γ up to the wave that doubles the primitive cell. A point with * is interpolated, which is least sure for the lowest branches, and can make a real mode imaginary. At ζ = 0 the longitudinal modes have their shift for that direction. Here the interpolation may well make the lowest modes too soft.", "The remaining notes are on the crystal's structure and ground state.", "The crystal's relaxation moved far from the starting structure."]}, "run_times": {"this_property": ["r²SCAN single point, 210 runs (spin-polarised): from 13 s (12 atoms, 384 k-points) to 11 min (96 atoms, 48 k-points) on 16 vCPUs, summing to 8.0 h.", "PBEsol single point (12 atoms, 56 k-points, spin-polarised): 9 s on 4 vCPUs (AMD EPYC).", "PBEsol single point, 2 runs (12 atoms, spin-polarised): 10 s (216 k-points) and 14 s (256 k-points) on 16 vCPUs (AMD EPYC).", "PBEsol relaxation, 2 runs (12 atoms, 108 k-points, spin-polarised): 9 s (2 steps) and 13 s (12 steps) on 16 vCPUs (AMD EPYC).", "PBEsol single point with band energies, 3 runs (12 atoms, 216 k-points, spin-polarised): from 10 s (bands at 30 k-points) to 21 s (bands at 342 k-points) on 16 vCPUs (AMD EPYC), summing to 42 s.", "PBEsol DFPT permittivity and Born charges with their ground state (12 atoms, 216 k-points, further k-points of its own for the field's response, spin-polarised): 55 s on 16 vCPUs (AMD EPYC).", "phonopy, phonon spectrum and thermal properties from given force constants (6 atoms): 2 s on 4 vCPUs (AMD EPYC).", "phonopy, phonon density of states from given force constants (6 atoms): 2 s on 4 vCPUs (AMD EPYC).", "phonopy, phonon dispersion from given force constants (6 atoms): 2 s on 4 vCPUs (AMD EPYC).", "Together these used 128 vCPU-hours."]}}